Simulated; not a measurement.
{"material": "amorphous Ta₂O₅ on 4H-SiC", "family": "amorphous insulators on GaN and silicon carbide", "design": {"channel": "4H-SiC", "host": "Ta", "guest": "Ta", "share": 0.1, "nitrogen": 0}, "what": "one cell of amorphous Ta₂O₅", "formula": "Ta28O70", "method": "Quenched from the melt with the learned potential PET-MAD, which also gave the vibrations, and relaxed with its cell in r²SCAN (our DFT code). The gap with vibrations is from one snapshot, so its difference from the gap at rest is noisy. A gap is at Γ. It passes over one filled level for every 20 anions, and up to as many empty ones that are spread over fewer than ten atoms. The optical permittivity is from r²SCAN in VASP.", "check_against_measurements": {"summary": "Barriers for holes were compared with 18 photoemission values from three groups, mostly of simple oxides on GaN. A change of insulator within one group's values was 0.63 eV off, against 1.03 eV for predicting no change, but among the metal oxides alone it was hardly better than predicting no change. Barriers for electrons failed the same check (1.6 eV off, no better than no change), and oxynitrides, the interface's own dipole and the other properties are unchecked.", "properties": {"barrier for holes": {"bar": "missed, with an error in a change of 0.63 eV, where 0.5 was allowed and predicting no change gives 1.03", "least_change_taken_as_resolved": "0.65 eV"}}, "failed": {"barrier for electrons": "an error in a change of 1.63 eV, against a bar of 0.50 and 1.60 for predicting no change"}}, "caveats": ["The hybrid's gaps of these glasses can miss those of real films by about 2 eV either way. Silica's is 9.9 eV against a measured 8.9 (Afanas'ev and Stesmans, 2000), and MgO's barriers on GaN are 2.3 eV for holes and 0.1 for electrons, against a measured 1.2 and 2.8 (Supardan and colleagues, 2019)."], "caution": "Some of these results are doubtful; see the notes after them.", "quench_ps": 14.1, "partly_crystallised": false, "density_g_cm3": 6.126, "optical_permittivity_zz": 3.461, "gap_ev": {"r2scan": 4.054, "hse06": 5.125, "dielectric_dependent_pbe0": 6.257, "dielectric_dependent_pbe0_with_vibrations": 6.056}, "cations": {"Ta": {"anions_around": 5.393, "median_bond_angstrom": 1.94}}, "largest_force_left_ev_angstrom": 0.037, "structure_from_learned_potential": {"lattice_angstrom": [[11.87, 0.0, 0.0], [0.0, 11.87, 0.0], [0.0, 0.0, 11.87]], "sites_fractional": [["O", 0.9641, 0.4143, 0.3458], ["Ta", 0.5096, 0.6352, 0.3255], ["Ta", 0.8316, 0.3864, 0.7045], ["O", 0.7939, 0.0489, 0.5533], ["Ta", 0.2688, 0.6282, 0.9311], ["Ta", 0.6143, 0.0615, 0.8893], ["O", 0.2067, 0.9207, 0.4235], ["O", 0.6845, 0.6839, 0.9456], ["O", 0.9988, 0.9296, 0.4643], ["O", 0.9993, 0.1019, 0.7696], ["O", 0.0352, 0.0716, 0.0572], ["O", 0.1365, 0.7018, 0.8933], ["O", 0.3275, 0.4896, 0.6048], ["O", 0.5213, 0.0565, 0.1727], ["O", 0.9051, 0.5098, 0.6474], ["Ta", 0.9455, 0.4734, 0.4867], ["O", 0.3198, 0.1475, 0.0577], ["O", 0.2456, 0.4968, 0.8291], ["O", 0.4831, 0.0829, 0.4031], ["Ta", 0.0029, 0.144, 0.1914], ["O", 0.7172, 0.9898, 0.3224], ["Ta", 0.678, 0.153, 0.5991], ["O", 0.2223, 0.1027, 0.7432], ["O", 0.904, 0.6321, 0.9001], ["O", 0.5661, 0.8269, 0.0915], ["O", 0.4652, 0.7857, 0.288], ["O", 0.0027, 0.8821, 0.8658], ["O", 0.7636, 0.3733, 0.2505], ["O", 0.5257, 0.126, 0.6155], ["Ta", 0.9001, 0.4401, 0.1904], ["O", 0.1514, 0.326, 0.6819], ["Ta", 0.8163, 0.7048, 0.3513], ["O", 0.5533, 0.1795, 0.9843], ["Ta", 0.4584, 0.1991, 0.1166], ["O", 0.7106, 0.2986, 0.6444], ["O", 0.6114, 0.8969, 0.8609], ["O", 0.5068, 0.3201, 0.4512], ["Ta", 0.2858, 0.3966, 0.7186], ["Ta", 0.3826, 0.1056, 0.7025], ["O", 0.3737, 0.2208, 0.2629], ["O", 0.1211, 0.934, 0.2038], ["Ta", 0.9825, 0.7543, 0.9623], ["Ta", 0.0737, 0.8653, 0.3344], ["O", 0.1565, 0.1493, 0.2167], ["Ta", 0.601, 0.0945, 0.3036], ["O", 0.4734, 0.6152, 0.1626], ["O", 0.6414, 0.4783, 0.0238], ["Ta", 0.1477, 0.6265, 0.1955], ["O", 0.7091, 0.0081, 0.0068], ["O", 0.8453, 0.8177, 0.0189], ["Ta", 0.2066, 0.0035, 0.556], ["O", 0.4589, 0.0546, 0.827], ["O", 0.0869, 0.1223, 0.5541], ["O", 0.4294, 0.5477, 0.9209], ["O", 0.1066, 0.506, 0.5056], ["O", 0.3833, 0.275, 0.7371], ["Ta", 0.6841, 0.8434, 0.9913], ["Ta", 0.4927, 0.5003, 0.0516], ["O", 0.1328, 0.9152, 0.6719], ["O", 0.3039, 0.1449, 0.5331], ["O", 0.6562, 0.6846, 0.3663], ["O", 0.5716, 0.4836, 0.3161], ["O", 0.9497, 0.2861, 0.1564], ["O", 0.5947, 0.2431, 0.2414], ["Ta", 0.4034, 0.8029, 0.1372], ["O", 0.9249, 0.0685, 0.3056], ["Ta", 0.3905, 0.2249, 0.4169], ["Ta", 0.2566, 0.4962, 0.4467], ["O", 0.3918, 0.5959, 0.4234], ["Ta", 0.844, 0.9634, 0.4256], ["Ta", 0.1036, 0.9901, 0.8093], ["Ta", 0.6627, 0.3625, 0.3698], ["O", 0.3295, 0.9404, 0.1331], ["O", 0.0519, 0.7274, 0.1001], ["O", 0.2738, 0.7289, 0.1927], ["O", 0.9077, 0.8308, 0.2958], ["Ta", 0.7678, 0.5492, 0.9393], ["O", 0.9333, 0.3039, 0.7841], ["O", 0.3605, 0.748, 0.9863], ["Ta", 0.2048, 0.0374, 0.0941], ["O", 0.9035, 0.6244, 0.4528], ["O", 0.2219, 0.5224, 0.2967], ["O", 0.2746, 0.3451, 0.4341], ["O", 0.7688, 0.4298, 0.4667], ["Ta", 0.0346, 0.2213, 0.6639], ["O", 0.7866, 0.8267, 0.4697], ["O", 0.8549, 0.4622, 0.0373], ["O", 0.6955, 0.1107, 0.7651], ["O", 0.3466, 0.9656, 0.627], ["O", 0.1961, 0.9857, 0.9415], ["O", 0.437, 0.3603, 0.0886], ["O", 0.8361, 0.5961, 0.2372], ["O", 0.2333, 0.5608, 0.0623], ["O", 0.0403, 0.5128, 0.1637], ["O", 0.938, 0.3088, 0.5699], ["O", 0.7404, 0.4661, 0.8093], ["O", 0.099, 0.7112, 0.3317], ["O", 0.6826, 0.1985, 0.4362]]}, "structure_after_r2scan": {"lattice_angstrom": [[11.724, -0.278, 0.03], [-0.278, 11.843, -0.058], [0.03, -0.058, 12.084]], "sites_fractional": [["O", 0.9446, 0.3998, 0.3456], ["Ta", 0.5098, 0.6392, 0.3385], ["Ta", 0.8037, 0.4044, 0.7241], ["O", 0.7794, 0.0484, 0.5703], ["Ta", 0.3026, 0.6109, 0.9575], ["Ta", 0.6208, 0.0411, 0.8795], ["O", 0.1814, 0.9681, 0.3982], ["O", 0.6631, 0.6824, 0.8904], ["O", 0.9879, 0.9699, 0.4606], ["O", 0.9866, 0.1131, 0.7815], ["O", 0.0554, 0.0776, 0.9933], ["O", 0.1699, 0.6824, 0.8875], ["O", 0.3095, 0.471, 0.5968], ["O", 0.5391, 0.0365, 0.1901], ["O", 0.8712, 0.5133, 0.6384], ["Ta", 0.9317, 0.4529, 0.4874], ["O", 0.3521, 0.1425, 0.0378], ["O", 0.2975, 0.4979, 0.8337], ["O", 0.464, 0.0808, 0.4074], ["Ta", 0.0161, 0.1452, 0.1297], ["O", 0.7051, 0.9738, 0.3655], ["Ta", 0.6715, 0.1638, 0.6041], ["O", 0.2253, 0.1091, 0.7748], ["O", 0.9309, 0.6136, 0.8663], ["O", 0.5864, 0.8104, 0.0968], ["O", 0.4788, 0.7915, 0.3052], ["O", 0.0119, 0.869, 0.8648], ["O", 0.7523, 0.3816, 0.2335], ["O", 0.5198, 0.1258, 0.6102], ["Ta", 0.9026, 0.4376, 0.1844], ["O", 0.136, 0.3334, 0.7247], ["Ta", 0.825, 0.6916, 0.3651], ["O", 0.5836, 0.1411, 0.9945], ["Ta", 0.4869, 0.1772, 0.1196], ["O", 0.6851, 0.3145, 0.6548], ["O", 0.5745, 0.8843, 0.8715], ["O", 0.4954, 0.3201, 0.4319], ["Ta", 0.2864, 0.3922, 0.7236], ["Ta", 0.3746, 0.1063, 0.7021], ["O", 0.3775, 0.1971, 0.2483], ["O", 0.1352, 0.9438, 0.1743], ["Ta", 0.0254, 0.728, 0.9307], ["Ta", 0.0491, 0.9194, 0.3073], ["O", 0.166, 0.163, 0.1624], ["Ta", 0.5982, 0.0806, 0.3295], ["O", 0.4618, 0.624, 0.1848], ["O", 0.6667, 0.5503, 0.0646], ["Ta", 0.1382, 0.654, 0.2034], ["O", 0.7446, 0.9743, 0.9587], ["O", 0.8316, 0.7469, 0.0018], ["Ta", 0.1694, 0.0275, 0.5454], ["O", 0.4623, 0.0563, 0.8131], ["O", 0.073, 0.1516, 0.5738], ["O", 0.4379, 0.5237, 0.9919], ["O", 0.0952, 0.4673, 0.5127], ["O", 0.3842, 0.2745, 0.7254], ["Ta", 0.6801, 0.8193, 0.9731], ["Ta", 0.5299, 0.4938, 0.1105], ["O", 0.102, 0.9497, 0.6733], ["O", 0.2828, 0.1627, 0.5228], ["O", 0.6625, 0.6662, 0.3856], ["O", 0.5596, 0.4799, 0.2853], ["O", 0.9516, 0.2871, 0.135], ["O", 0.6091, 0.2221, 0.2498], ["Ta", 0.4217, 0.8035, 0.1516], ["O", 0.9601, 0.0474, 0.2417], ["Ta", 0.3741, 0.2229, 0.3996], ["Ta", 0.245, 0.4892, 0.4459], ["O", 0.3972, 0.5826, 0.4325], ["Ta", 0.8264, 0.9387, 0.4652], ["Ta", 0.0978, 0.0072, 0.8229], ["Ta", 0.652, 0.358, 0.3536], ["O", 0.3533, 0.9397, 0.1205], ["O", 0.0548, 0.7251, 0.0811], ["O", 0.2782, 0.7442, 0.2006], ["O", 0.8787, 0.844, 0.3212], ["Ta", 0.7851, 0.5905, 0.9478], ["O", 0.9093, 0.3197, 0.796], ["O", 0.383, 0.7421, 0.0031], ["Ta", 0.2329, 0.0284, 0.0689], ["O", 0.9206, 0.6109, 0.4535], ["O", 0.195, 0.5783, 0.334], ["O", 0.2688, 0.3517, 0.3838], ["O", 0.7516, 0.4264, 0.4525], ["Ta", 0.0079, 0.2392, 0.688], ["O", 0.7969, 0.7989, 0.5154], ["O", 0.8648, 0.4879, 0.0422], ["O", 0.6919, 0.112, 0.759], ["O", 0.3107, 0.9837, 0.6154], ["O", 0.2153, 0.9585, 0.9312], ["O", 0.5096, 0.3354, 0.0976], ["O", 0.8426, 0.5972, 0.2472], ["O", 0.2255, 0.5684, 0.0794], ["O", 0.044, 0.5191, 0.1867], ["O", 0.9096, 0.3074, 0.5827], ["O", 0.7324, 0.4786, 0.8389], ["O", 0.0695, 0.762, 0.302], ["O", 0.6767, 0.1999, 0.441]]}, "notes_on_the_results": {"known_limit": "Against 12 measured cases on GaN and SiC, ten of this method's conduction edges were within about 0.8 eV, as often high as low. MgO's was about 3 eV too low, and that of an oxide of Al and Ti 1.5 eV too high. So a change in the barrier for electrons between insulators was no better than predicting none. "}, "run_times": ["r²SCAN and HSE06 on the channel's crystal in our DFT code (8 atoms): 8 s on 16 vCPUs (Intel Xeon).", "melt, quench and vibrations of the glass with PET-MAD, 6 runs (98 atoms): 900 to 1,981 s each on 4 vCPUs (AMD EPYC, Intel Xeon).", "r²SCAN relaxation of the glass in our DFT code, 6 runs (98 atoms): 135 to 507 s each on 16 vCPUs (AMD EPYC, Intel Xeon).", "levels of the glass in our DFT code, once with HSE06 and twice with dielectric-dependent PBE0, 6 runs (98 atoms): 205 to 414 s each on 16 vCPUs (AMD EPYC).", "melt and quench of the insulator on the channel with PET-MAD, 10 runs (271 atoms): 639 to 1,954 s each on 16 vCPUs (AMD EPYC, Intel Xeon).", "r²SCAN relaxation of the stack in our DFT code, 10 runs (367 atoms): 179 to 504 s each on 16 vCPUs (AMD EPYC, Intel Xeon)."]}